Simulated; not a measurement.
{"material": "amorphous Hf₈₁Al₁₂Si₇ oxynitride with 9% N", "family": "amorphous high-κ oxides", "design": {"base": "Hf", "second": "Al", "second_percent": 12, "third": "Si", "third_percent": 7, "fourth": null, "fourth_percent": 0, "nitrogen": 9}, "nominal_atomic_percent": {"Al": 4.2, "Hf": 28.36, "N": 5.85, "O": 59.14, "Si": 2.45}, "method": "One cell of this glass, which learned potentials quenched from the melt and DFT then relaxed. One cell's values scatter about the glass's. Springs kept the hot anions from pairing. So fast a quench leaves more disorder than a real glass has, and the composition may really crystallise or unmix. VASP then calculated the cells in r²SCAN+rVV10 at one k-point, without spin. A cell counts as relaxed if no force is over 0.15 eV/Å. A learned potential proposes how the ions follow a strain or a field, and directions in which it slides are pinned. That can leave one cell's modulus a fifth too high. The moduli are Voigt's averages, an upper bound. Neighbours are counted within 1.32 times the cation's usual distance to its three nearest anions, and their means are over the cations. The mean bond length averages each kind of bond's median. The formation energy is from the elements' crystals and molecules, whose runs had their own cutoff and k-meshes, with no correction. The electrons' responses are plain r²SCAN's. The spectrum is of independent electrons on a finer mesh, with the empty bands raised by HSE06's shift. Tauc's line is fitted where α is 30,000 to 200,000 per cm, and no gap is given where it ends well below the cells' lowest transitions. The index is at 633 nm, from ε∞ in a finite field, with that spectrum's dispersion.", "check_against_measurements": {"summary": "Against measurements on dense films and bulk glasses of oxides and oxynitrides, this method's mean error, and its root-mean-square error in a change, were: density 1% low and 5% (45 cases); Young's modulus 18% low and 21% (29 cases); index 1% high and 3% (34 cases); dielectric constant κ 3% low and 37% (76 cases); Tauc gap 13% low and 23% (31 cases, and 1 with no value). Over amorphous materials of all sorts, they were 1% high and 2% for 50 bond lengths, and 1% high and 13% for 53 coordination numbers. No formation energy or thermal conductivity was compared.", "properties": {"density": {"bar": "met", "least_change_taken_as_resolved": "12%"}, "Young's modulus": {"bar": "missed, with an error in a change of 21% (23% among films), against a bar of 11% and 64% for predicting no change", "least_change_taken_as_resolved": "26%"}, "refractive index": {"bar": "missed, with an error in a change of 4.1% among films, against a bar of 3.5% and 19% for predicting no change", "least_change_taken_as_resolved": "7%"}, "dielectric constant κ": {"bar": "missed, with an error in a change of 37% (45% among films), against a bar of 15% and 90% for predicting no change", "least_change_taken_as_resolved": "57%"}, "Tauc gap": {"bar": "missed, with an error in a change of 23%, against a bar of 9% and 39% for predicting no change", "least_change_taken_as_resolved": "26%"}, "mean bond length": {"bar": "missed, with an error in a change of 2.7% among films, against a bar of 2% and 22% for predicting no change", "least_change_taken_as_resolved": "4%"}, "mean coordination number": {"bar": "missed, with an error in a change of 13% (15% among films), against a bar of 10% and 69% for predicting no change", "least_change_taken_as_resolved": "17%"}}}, "atoms_in_the_cell": {"Al": 4, "Hf": 28, "N": 6, "O": 59, "Si": 3}, "density_g_per_cm3": 8.195, "youngs_modulus_gpa": 135.954, "mean_coordination": 5.914, "mean_bond_length_angstrom": 2.06, "formation_energy_ev_per_atom": -3.391, "static_dielectric_constant": 16.876, "refractive_index": 2.045, "tauc_gap_ev": 4.733, "bulk_modulus_gpa": 115.47, "shear_modulus_gpa": 52.139, "electronic_dielectric_constant": 4.048, "hse06_gap_between_levels_at_gamma_ev": 4.697, "failures": [], "structure_from_the_learned_potential": {"cubic_cell_side_angstrom": 10.813, "positions_angstrom": {"Al": [[5.742, 0.764, 10.328], [0.306, 8.334, 0.962], [2.878, 5.89, 4.572], [1.277, 4.769, 9.655]], "Hf": [[1.921, 9.113, 3.41], [6.132, 3.348, 8.416], [3.186, 5.641, 1.743], [8.007, 9.294, 1.217], [5.007, 8.055, 2.856], [8.665, 4.471, 10.143], [8.537, 0.797, 8.975], [8.218, 2.96, 5.864], [2.769, 1.844, 5.142], [7.846, 6.016, 3.263], [9.579, 7.983, 9.326], [4.82, 3.105, 1.016], [6.008, 0.506, 3.032], [10.811, 5.55, 1.766], [6.364, 9.203, 9.048], [0.335, 4.002, 4.604], [7.102, 8.512, 5.544], [5.756, 6.401, 0.033], [3.208, 10.499, 0.722], [1.545, 7.353, 6.952], [0.401, 2.393, 7.986], [5.676, 0.6, 6.258], [8.782, 5.935, 6.959], [10.064, 8.141, 4.121], [5.045, 6.462, 7.448], [2.717, 4.439, 7.13], [5.393, 3.629, 4.338], [9.223, 0.483, 4.001]], "N": [[1.327, 2.862, 6.285], [0.447, 7.496, 2.574], [3.455, 6.492, 6.272], [4.656, 4.584, 7.92], [3.752, 0.774, 6.741], [4.478, 4.93, 0.403]], "O": [[6.095, 2.717, 6.329], [8.753, 9.626, 5.089], [4.365, 5.221, 3.512], [2.271, 10.752, 9.823], [8.655, 6.975, 5.095], [8.813, 5.146, 1.208], [9.804, 9.336, 0.31], [1.775, 5.894, 8.402], [9.728, 4.392, 6.066], [7.308, 10.753, 10.513], [1.197, 0.278, 7.488], [6.137, 9.479, 1.993], [1.36, 5.468, 5.694], [10.258, 7.26, 7.383], [6.246, 7.264, 4.266], [2.041, 3.35, 8.847], [0.334, 3.398, 1.599], [1.801, 9.188, 1.248], [8.067, 2.548, 9.846], [5.176, 2.372, 9.977], [5.181, 7.507, 9.159], [2.706, 8.974, 7.244], [9.707, 2.364, 4.495], [3.127, 7.447, 3.601], [10.493, 3.994, 9.264], [7.374, 1.233, 4.796], [9.814, 5.249, 3.546], [4.971, 0.921, 1.202], [6.694, 4.823, 9.9], [2.146, 10.575, 5.036], [3.604, 3.713, 5.361], [6.445, 6.538, 1.908], [9.24, 1.808, 7.304], [10.724, 10.048, 3.429], [4.704, 1.577, 4.298], [3.052, 3.337, 1.877], [1.696, 5.125, 3.249], [8.427, 9.537, 8.491], [4.831, 10.117, 10.003], [0.967, 8.201, 5.17], [8.051, 0.282, 2.411], [10.57, 6.916, 0.004], [1.446, 2.346, 3.659], [6.532, 0.924, 8.229], [1.671, 5.346, 0.45], [7.408, 8.051, 10.475], [8.542, 7.958, 2.651], [6.953, 6.953, 6.944], [8.736, 6.171, 9.006], [6.063, 2.869, 2.565], [7.237, 4.468, 4.568], [5.862, 9.954, 4.601], [3.746, 9.844, 2.744], [4.162, 7.395, 1.137], [7.786, 4.18, 7.552], [10.58, 0.768, 9.38], [0.552, 8.924, 8.957], [2.004, 1.109, 1.414], [6.023, 9.427, 7.05]], "Si": [[2.535, 10.436, 6.657], [0.948, 10.47, 9.021], [1.618, 2.538, 2.036]]}}, "structure_relaxed_by_dft": {"cubic_cell_side_angstrom": 10.8, "positions_angstrom": {"Al": [[5.751, 0.777, 10.271], [0.313, 8.331, 0.957], [2.849, 5.901, 4.561], [1.263, 4.762, 9.636]], "Hf": [[1.919, 9.107, 3.398], [6.111, 3.342, 8.407], [3.169, 5.638, 1.737], [8.002, 9.292, 1.218], [5.003, 8.029, 2.852], [8.643, 4.449, 10.123], [8.528, 0.782, 8.97], [8.214, 2.959, 5.861], [2.769, 1.83, 5.126], [7.833, 6.021, 3.274], [9.561, 7.96, 9.311], [4.804, 3.087, 1.025], [5.995, 0.499, 3.018], [10.784, 5.552, 1.761], [6.351, 9.179, 9.045], [0.331, 3.994, 4.597], [7.099, 8.518, 5.542], [5.754, 6.397, 0.034], [3.237, 10.466, 0.703], [1.52, 7.36, 6.96], [0.395, 2.386, 7.969], [5.674, 0.595, 6.244], [8.755, 5.92, 6.951], [10.058, 8.141, 4.13], [5.03, 6.475, 7.427], [2.707, 4.435, 7.112], [5.387, 3.631, 4.353], [9.21, 0.492, 3.994]], "N": [[1.322, 2.854, 6.265], [0.447, 7.498, 2.57], [3.439, 6.485, 6.252], [4.649, 4.594, 7.895], [3.754, 0.791, 6.747], [4.481, 4.92, 0.422]], "O": [[6.095, 2.704, 6.333], [8.749, 9.626, 5.09], [4.352, 5.217, 3.516], [2.28, 10.722, 9.796], [8.64, 6.977, 5.098], [8.788, 5.153, 1.193], [9.799, 9.328, 0.3], [1.766, 5.891, 8.393], [9.726, 4.384, 6.07], [7.298, 10.724, 10.505], [1.204, 0.274, 7.463], [6.134, 9.452, 1.993], [1.352, 5.468, 5.692], [10.231, 7.244, 7.364], [6.238, 7.258, 4.28], [2.026, 3.347, 8.824], [0.319, 3.392, 1.612], [1.805, 9.184, 1.243], [8.041, 2.525, 9.85], [5.151, 2.381, 9.96], [5.165, 7.496, 9.153], [2.731, 8.952, 7.241], [9.696, 2.373, 4.486], [3.12, 7.436, 3.58], [10.47, 3.993, 9.245], [7.376, 1.235, 4.804], [9.787, 5.252, 3.544], [4.992, 0.914, 1.188], [6.682, 4.82, 9.876], [2.18, 10.543, 5.03], [3.605, 3.689, 5.362], [6.435, 6.541, 1.915], [9.215, 1.798, 7.3], [10.718, 10.048, 3.434], [4.711, 1.574, 4.304], [3.042, 3.352, 1.886], [1.676, 5.121, 3.254], [8.406, 9.516, 8.478], [4.828, 10.108, 9.991], [0.98, 8.186, 5.164], [8.034, 0.278, 2.408], [10.554, 6.913, 0.004], [1.446, 2.315, 3.647], [6.508, 0.918, 8.252], [1.651, 5.331, 0.446], [7.405, 8.033, 10.471], [8.529, 7.952, 2.665], [6.948, 6.969, 6.962], [8.724, 6.154, 8.993], [6.058, 2.871, 2.577], [7.22, 4.486, 4.605], [5.87, 9.949, 4.598], [3.757, 9.837, 2.737], [4.166, 7.389, 1.116], [7.785, 4.165, 7.565], [10.571, 0.756, 9.358], [0.552, 8.899, 8.908], [2.038, 1.118, 1.376], [6.017, 9.433, 7.041]], "Si": [[2.561, 10.416, 6.657], [0.954, 10.447, 8.998], [1.615, 2.528, 2.023]]}}, "run_times": ["melt and quench on the learned potential PET-MAD-S 1.6 (with VASP's single points, to correct its pressure), 6 runs (100 atoms): 7,026 to 7,503 s each on 4 vCPUs (AMD EPYC).", "r²SCAN+rVV10 relaxation in VASP, 6 runs (100 atoms): 392 to 1,104 s each on 16 vCPUs (AMD EPYC).", "r²SCAN response to a field in VASP, 4 runs (100 atoms): 985 to 2,535 s each on 16 vCPUs (AMD EPYC, Intel Xeon).", "r²SCAN+rVV10 force constants in VASP, 4 runs (100 atoms): 583 to 669 s each on 16 vCPUs (AMD EPYC).", "r²SCAN+rVV10 elastic constants in VASP, 6 runs (100 atoms): 869 to 2,304 s each on 16 vCPUs (AMD EPYC, Intel Xeon).", "HSE06 levels in VASP, 4 runs (100 atoms): 187 to 338 s each on 16 vCPUs (AMD EPYC, Intel Xeon).", "r²SCAN optical spectrum in VASP, 4 runs (100 atoms): 596 to 770 s each on 16 vCPUs (AMD EPYC, Intel Xeon)."]}